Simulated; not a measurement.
{"material": "amorphous Si₀.₉Zr₀.₁O₂ on GaN", "family": "amorphous insulators on GaN and silicon carbide", "design": {"channel": "GaN", "host": "Si", "guest": "Zr", "share": 0.1, "nitrogen": 0}, "what": "one periodic stack of amorphous Si₀.₉Zr₀.₁O₂ and GaN(0001), with two interfaces", "formula": "Ga120Zr4H18N120O89Si36", "method": "Quenched from the melt with the learned potential PET-MAD, and partly relaxed in r²SCAN with the channel's inner planes held. The barriers use this stack's line-up, HSE06 edges for the channel, and dielectric-dependent PBE0 edges for the vibrating glass. The channel is two mirrored halves, whose backs are capped with hydrogen and face each other across a gap.", "check_against_measurements": {"summary": "Barriers for holes were compared with 18 photoemission values from three groups, mostly of simple oxides on GaN. A change of insulator within one group's values was 0.63 eV off, against 1.03 eV for predicting no change, but among the metal oxides alone it was hardly better than predicting no change. Barriers for electrons failed the same check (1.6 eV off, no better than no change), and oxynitrides, the interface's own dipole and the other properties are unchecked.", "properties": {"barrier for holes": {"bar": "missed, with an error in a change of 0.63 eV, where 0.5 was allowed and predicting no change gives 1.03", "least_change_taken_as_resolved": "0.65 eV"}}, "failed": {"barrier for electrons": "an error in a change of 1.63 eV, against a bar of 0.50 and 1.60 for predicting no change"}}, "known_limit": "Against 12 measured cases on GaN and SiC, ten of this method's conduction edges were within about 0.8 eV, as often high as low. MgO's was about 3 eV too low, and that of an oxide of Al and Ti 1.5 eV too high. So a change in the barrier for electrons between insulators was no better than predicting none.", "caveats": ["By our own rule, a cell is partly crystallised if its cations' strongest Bragg peak is over half a perfect crystal's. Glassy ones have 0.15 to 0.4 of it, and some lie between.", "The hybrid's gaps of these glasses can miss those of real films by about 2 eV either way. Silica's is 9.9 eV against a measured 8.9 (Afanas'ev and Stesmans, 2000), and MgO's barriers on GaN are 2.3 eV for holes and 0.1 for electrons, against a measured 1.2 and 2.8 (Supardan and colleagues, 2019)."], "against_photoemission": "This very pair wasn't compared. In the check's SiO₂ on GaN, the barrier for holes is within 0.1 eV of the median of 2 series of measurements (whose values span 1.2 eV). This design may miss by another amount.", "quench_ps": 13.8, "partly_crystallised": false, "strongest_bragg_peak_of_the_cations": 0.228, "barriers_ev": {"electrons": 5.167, "holes": 1.069}, "r2scan_gap_at_one_k_point_ev": 0.072, "largest_force_left_ev_angstrom": 0.103, "structure_from_learned_potential": {"lattice_angstrom": [[9.567, 5.524, 0.0], [-9.567, 5.524, 0.0], [0.0, 0.0, 47.732]], "sites_fractional": [["Ga", 0.9989, 0.5077, 0.5865], ["Ga", 0.1705, 0.831, 0.5861], ["Ga", 0.0107, 0.0036, 0.5879], ["Ga", 0.1636, 0.3335, 0.5898], ["Ga", 0.332, 0.6626, 0.5877], ["Ga", 0.3173, 0.1549, 0.5863], ["Ga", 0.4931, 0.4936, 0.5876], ["Ga", 0.6772, 0.8309, 0.5871], ["Ga", 0.5065, 0.9955, 0.587], ["Ga", 0.6707, 0.3274, 0.586], ["Ga", 0.8272, 0.6753, 0.5856], ["Ga", 0.823, 0.178, 0.5876], ["N", 0.1681, 0.6671, 0.5732], ["N", 0.3377, 0.9983, 0.575], ["N", 0.1648, 0.1728, 0.5725], ["N", 0.328, 0.4957, 0.5746], ["N", 0.5042, 0.8265, 0.5749], ["N", 0.4955, 0.3231, 0.5769], ["N", 0.6565, 0.6588, 0.5724], ["N", 0.8392, 0.0099, 0.5777], ["N", 0.6588, 0.1598, 0.5707], ["N", 0.8281, 0.5061, 0.5742], ["N", 0.0029, 0.8333, 0.5743], ["N", 0.9978, 0.3364, 0.5756], ["Ga", 0.1671, 0.6665, 0.5327], ["Ga", 0.3349, 0.0003, 0.5332], ["Ga", 0.1664, 0.1683, 0.5325], ["Ga", 0.3321, 0.4991, 0.5337], ["Ga", 0.5003, 0.8318, 0.5336], ["Ga", 0.4997, 0.3321, 0.5339], ["Ga", 0.6648, 0.6653, 0.5322], ["Ga", 0.8343, 0.002, 0.5341], ["Ga", 0.6659, 0.1656, 0.5314], ["Ga", 0.8327, 0.501, 0.533], ["Ga", 0.0006, 0.8334, 0.5329], ["Ga", 0.0005, 0.3335, 0.5339], ["N", 0.0, 0.5, 0.52], ["N", 0.1667, 0.8333, 0.52], ["N", 0.0, 0.0, 0.52], ["N", 0.1667, 0.3333, 0.52], ["N", 0.3333, 0.6667, 0.52], ["N", 0.3333, 0.1667, 0.52], ["N", 0.5, 0.5, 0.52], ["N", 0.6667, 0.8333, 0.52], ["N", 0.5, 0.0, 0.52], ["N", 0.6667, 0.3333, 0.52], ["N", 0.8333, 0.6667, 0.52], ["N", 0.8333, 0.1667, 0.52], ["Ga", 0.0, 0.5, 0.479], ["Ga", 0.1667, 0.8333, 0.479], ["Ga", 0.0, 0.0, 0.479], ["Ga", 0.1667, 0.3333, 0.479], ["Ga", 0.3333, 0.6667, 0.479], ["Ga", 0.3333, 0.1667, 0.479], ["Ga", 0.5, 0.5, 0.479], ["Ga", 0.6667, 0.8333, 0.479], ["Ga", 0.5, 0.0, 0.479], ["Ga", 0.6667, 0.3333, 0.479], ["Ga", 0.8333, 0.6667, 0.479], ["Ga", 0.8333, 0.1667, 0.479], ["N", 0.1667, 0.6667, 0.4656], ["N", 0.3333, 1.0, 0.4656], ["N", 0.1667, 0.1667, 0.4656], ["N", 0.3333, 0.5, 0.4656], ["N", 0.5, 0.8333, 0.4656], ["N", 0.5, 0.3333, 0.4656], ["N", 0.6667, 0.6667, 0.4656], ["N", 0.8333, 1.0, 0.4656], ["N", 0.6667, 0.1667, 0.4656], ["N", 0.8333, 0.5, 0.4656], ["N", 0.0, 0.8333, 0.4656], ["N", 1.0, 0.3333, 0.4656], ["Ga", 0.1667, 0.6667, 0.4246], ["Ga", 0.3333, 1.0, 0.4246], ["Ga", 0.1667, 0.1667, 0.4246], ["Ga", 0.3333, 0.5, 0.4246], ["Ga", 0.5, 0.8333, 0.4246], ["Ga", 0.5, 0.3333, 0.4246], ["Ga", 0.6667, 0.6667, 0.4246], ["Ga", 0.8333, 1.0, 0.4246], ["Ga", 0.6667, 0.1667, 0.4246], ["Ga", 0.8333, 0.5, 0.4246], ["Ga", 0.0, 0.8333, 0.4246], ["Ga", 1.0, 0.3333, 0.4246], ["N", 0.0, 0.5, 0.4112], ["N", 0.1667, 0.8333, 0.4112], ["N", 0.0, 0.0, 0.4112], ["N", 0.1667, 0.3333, 0.4112], ["N", 0.3333, 0.6667, 0.4112], ["N", 0.3333, 0.1667, 0.4112], ["N", 0.5, 0.5, 0.4112], ["N", 0.6667, 0.8333, 0.4112], ["N", 0.5, 0.0, 0.4112], ["N", 0.6667, 0.3333, 0.4112], ["N", 0.8333, 0.6667, 0.4112], ["N", 0.8333, 0.1667, 0.4112], ["Ga", 0.0, 0.5, 0.3702], ["Ga", 0.1667, 0.8333, 0.3702], ["Ga", 0.0, 0.0, 0.3702], ["Ga", 0.1667, 0.3333, 0.3702], ["Ga", 0.3333, 0.6667, 0.3702], ["Ga", 0.3333, 0.1667, 0.3702], ["Ga", 0.5, 0.5, 0.3702], ["Ga", 0.6667, 0.8333, 0.3702], ["Ga", 0.5, 0.0, 0.3702], ["Ga", 0.6667, 0.3333, 0.3702], ["Ga", 0.8333, 0.6667, 0.3702], ["Ga", 0.8333, 0.1667, 0.3702], ["N", 0.1667, 0.6667, 0.3568], ["N", 0.3333, 1.0, 0.3568], ["N", 0.1667, 0.1667, 0.3568], ["N", 0.3333, 0.5, 0.3568], ["N", 0.5, 0.8333, 0.3568], ["N", 0.5, 0.3333, 0.3568], ["N", 0.6667, 0.6667, 0.3568], ["N", 0.8333, 1.0, 0.3568], ["N", 0.6667, 0.1667, 0.3568], ["N", 0.8333, 0.5, 0.3568], ["N", 0.0, 0.8333, 0.3568], ["N", 1.0, 0.3333, 0.3568], ["H", 0.3333, 1.0, 0.3354], ["H", 0.1667, 0.1667, 0.3354], ["H", 0.3333, 0.5, 0.3354], ["H", 0.5, 0.8333, 0.3354], ["H", 0.6667, 0.6667, 0.3354], ["H", 0.6667, 0.1667, 0.3354], ["H", 0.8333, 0.5, 0.3354], ["H", 0.0, 0.8333, 0.3354], ["H", 1.0, 0.3333, 0.3354], ["Ga", 0.016, 0.5101, 0.9944], ["Ga", 0.1722, 0.8344, 0.0056], ["Ga", 0.0059, 0.0013, 0.004], ["Ga", 0.1668, 0.3326, 0.0021], ["Ga", 0.3377, 0.6694, 0.9996], ["Ga", 0.3331, 0.1712, 0.9971], ["Ga", 0.4993, 0.4986, 0.0077], ["Ga", 0.665, 0.8309, 0.001], ["Ga", 0.5119, 0.0016, 0.9998], ["Ga", 0.6673, 0.3285, 0.9978], ["Ga", 0.8367, 0.6693, 0.9993], ["Ga", 0.8382, 0.163, 0.9976], ["N", 0.1728, 0.669, 0.0142], ["N", 0.3407, 0.0054, 0.0107], ["N", 0.1721, 0.1695, 0.0156], ["N", 0.3347, 0.5028, 0.0145], ["N", 0.5023, 0.8313, 0.0153], ["N", 0.5017, 0.3323, 0.0134], ["N", 0.6685, 0.6657, 0.0139], ["N", 0.8322, 0.9946, 0.0138], ["N", 0.6759, 0.169, 0.0132], ["N", 0.839, 0.5005, 0.0093], ["N", 0.0042, 0.831, 0.0146], ["N", 0.0001, 0.338, 0.0117], ["Ga", 0.1668, 0.6649, 0.0549], ["Ga", 0.3361, 0.0025, 0.0541], ["Ga", 0.1683, 0.1678, 0.0553], ["Ga", 0.3321, 0.5007, 0.0555], ["Ga", 0.5001, 0.8328, 0.055], ["Ga", 0.5002, 0.3311, 0.0548], ["Ga", 0.6684, 0.6685, 0.0554], ["Ga", 0.8323, 0.0001, 0.0546], ["Ga", 0.6689, 0.1672, 0.0538], ["Ga", 0.8348, 0.4992, 0.0525], ["Ga", 0.9997, 0.8327, 0.0556], ["Ga", 0.9987, 0.3341, 0.0532], ["N", 0.0, 0.5, 0.0678], ["N", 0.1667, 0.8333, 0.0678], ["N", 0.0, 0.0, 0.0678], ["N", 0.1667, 0.3333, 0.0678], ["N", 0.3333, 0.6667, 0.0678], ["N", 0.3333, 0.1667, 0.0678], ["N", 0.5, 0.5, 0.0678], ["N", 0.6667, 0.8333, 0.0678], ["N", 0.5, 0.0, 0.0678], ["N", 0.6667, 0.3333, 0.0678], ["N", 0.8333, 0.6667, 0.0678], ["N", 0.8333, 0.1667, 0.0678], ["Ga", 0.0, 0.5, 0.1088], ["Ga", 0.1667, 0.8333, 0.1088], ["Ga", 0.0, 0.0, 0.1088], ["Ga", 0.1667, 0.3333, 0.1088], ["Ga", 0.3333, 0.6667, 0.1088], ["Ga", 0.3333, 0.1667, 0.1088], ["Ga", 0.5, 0.5, 0.1088], ["Ga", 0.6667, 0.8333, 0.1088], ["Ga", 0.5, 0.0, 0.1088], ["Ga", 0.6667, 0.3333, 0.1088], ["Ga", 0.8333, 0.6667, 0.1088], ["Ga", 0.8333, 0.1667, 0.1088], ["N", 0.1667, 0.6667, 0.1222], ["N", 0.3333, 1.0, 0.1222], ["N", 0.1667, 0.1667, 0.1222], ["N", 0.3333, 0.5, 0.1222], ["N", 0.5, 0.8333, 0.1222], ["N", 0.5, 0.3333, 0.1222], ["N", 0.6667, 0.6667, 0.1222], ["N", 0.8333, 1.0, 0.1222], ["N", 0.6667, 0.1667, 0.1222], ["N", 0.8333, 0.5, 0.1222], ["N", 0.0, 0.8333, 0.1222], ["N", 1.0, 0.3333, 0.1222], ["Ga", 0.1667, 0.6667, 0.1632], ["Ga", 0.3333, 1.0, 0.1632], ["Ga", 0.1667, 0.1667, 0.1632], ["Ga", 0.3333, 0.5, 0.1632], ["Ga", 0.5, 0.8333, 0.1632], ["Ga", 0.5, 0.3333, 0.1632], ["Ga", 0.6667, 0.6667, 0.1632], ["Ga", 0.8333, 1.0, 0.1632], ["Ga", 0.6667, 0.1667, 0.1632], ["Ga", 0.8333, 0.5, 0.1632], ["Ga", 0.0, 0.8333, 0.1632], ["Ga", 1.0, 0.3333, 0.1632], ["N", 0.0, 0.5, 0.1766], ["N", 0.1667, 0.8333, 0.1766], ["N", 0.0, 0.0, 0.1766], ["N", 0.1667, 0.3333, 0.1766], ["N", 0.3333, 0.6667, 0.1766], ["N", 0.3333, 0.1667, 0.1766], ["N", 0.5, 0.5, 0.1766], ["N", 0.6667, 0.8333, 0.1766], ["N", 0.5, 0.0, 0.1766], ["N", 0.6667, 0.3333, 0.1766], ["N", 0.8333, 0.6667, 0.1766], ["N", 0.8333, 0.1667, 0.1766], ["Ga", 0.0, 0.5, 0.2176], ["Ga", 0.1667, 0.8333, 0.2176], ["Ga", 0.0, 0.0, 0.2176], ["Ga", 0.1667, 0.3333, 0.2176], ["Ga", 0.3333, 0.6667, 0.2176], ["Ga", 0.3333, 0.1667, 0.2176], ["Ga", 0.5, 0.5, 0.2176], ["Ga", 0.6667, 0.8333, 0.2176], ["Ga", 0.5, 0.0, 0.2176], ["Ga", 0.6667, 0.3333, 0.2176], ["Ga", 0.8333, 0.6667, 0.2176], ["Ga", 0.8333, 0.1667, 0.2176], ["N", 0.1667, 0.6667, 0.2311], ["N", 0.3333, 1.0, 0.2311], ["N", 0.1667, 0.1667, 0.2311], ["N", 0.3333, 0.5, 0.2311], ["N", 0.5, 0.8333, 0.2311], ["N", 0.5, 0.3333, 0.2311], ["N", 0.6667, 0.6667, 0.2311], ["N", 0.8333, 1.0, 0.2311], ["N", 0.6667, 0.1667, 0.2311], ["N", 0.8333, 0.5, 0.2311], ["N", 0.0, 0.8333, 0.2311], ["N", 1.0, 0.3333, 0.2311], ["H", 0.3333, 1.0, 0.2524], ["H", 0.1667, 0.1667, 0.2524], ["H", 0.3333, 0.5, 0.2524], ["H", 0.5, 0.8333, 0.2524], ["H", 0.6667, 0.6667, 0.2524], ["H", 0.6667, 0.1667, 0.2524], ["H", 0.8333, 0.5, 0.2524], ["H", 0.0, 0.8333, 0.2524], ["H", 1.0, 0.3333, 0.2524], ["Si", 0.4378, 0.3619, 0.8975], ["Si", 0.4103, 0.4058, 0.8106], ["O", 0.6581, 0.212, 0.8087], ["O", 0.8202, 0.5649, 0.7623], ["O", 0.0295, 0.0146, 0.9669], ["O", 0.6648, 0.0332, 0.6751], ["O", 0.7365, 0.6167, 0.8578], ["O", 0.7991, 0.4076, 0.6659], ["O", 0.8963, 0.118, 0.8823], ["O", 0.2423, 0.5942, 0.9078], ["Si", 0.953, 0.4154, 0.845], ["Si", 0.8969, 0.4148, 0.9046], ["O", 0.9653, 0.518, 0.8194], ["Si", 0.2355, 0.2698, 0.9449], ["O", 0.8304, 0.033, 0.7127], ["O", 0.3427, 0.8725, 0.7448], ["Si", 0.5148, 0.8285, 0.9493], ["O", 0.3792, 0.6978, 0.9627], ["O", 0.4862, 0.4895, 0.6251], ["O", 0.9964, 0.3478, 0.911], ["O", 0.3144, 0.4402, 0.7271], ["Si", 0.5197, 0.0748, 0.7996], ["O", 0.8697, 0.1352, 0.9608], ["O", 0.1862, 0.9934, 0.852], ["O", 0.9668, 0.8362, 0.7572], ["O", 0.5055, 0.1323, 0.6593], ["O", 0.7051, 0.4123, 0.7156], ["Si", 0.0852, 0.2893, 0.6566], ["O", 0.1847, 0.7647, 0.8382], ["O", 0.6382, 0.7815, 0.9581], ["O", 0.1877, 0.3527, 0.9649], ["Si", 0.7297, 0.545, 0.7345], ["O", 0.4335, 0.5903, 0.6823], ["O", 0.0346, 0.1398, 0.6715], ["O", 0.7099, 0.9887, 0.8428], ["O", 0.9436, 0.2916, 0.6484], ["O", 0.3969, 0.0123, 0.8234], ["Si", 0.3914, 0.9235, 0.9101], ["O", 0.9851, 0.5296, 0.6241], ["O", 0.1663, 0.3066, 0.8767], ["O", 0.2451, 0.8159, 0.9274], ["O", 0.3334, 0.3677, 0.9208], ["Si", 0.0341, 0.2413, 0.8967], ["O", 0.8022, 0.7961, 0.6154], ["O", 0.8588, 0.4102, 0.8717], ["O", 0.1438, 0.6749, 0.6689], ["O", 0.1581, 0.0384, 0.6165], ["Si", 0.874, 0.1074, 0.8477], ["O", 0.3799, 0.4468, 0.7797], ["O", 0.4803, 0.6813, 0.7519], ["Si", 0.9782, 0.8133, 0.7242], ["O", 0.305, 0.1902, 0.9601], ["O", 0.8153, 0.8934, 0.6675], ["O", 0.2999, 0.6582, 0.6252], ["Si", 0.2842, 0.9264, 0.8479], ["O", 0.3701, 0.246, 0.8745], ["O", 0.8135, 0.252, 0.7068], ["O", 0.7625, 0.2867, 0.6157], ["O", 0.0112, 0.9509, 0.7067], ["Si", 0.1515, 0.6391, 0.9279], ["Si", 0.7656, 0.7661, 0.9404], ["Si", 0.9239, 0.7085, 0.7796], ["O", 0.5969, 0.0365, 0.729], ["O", 0.2148, 0.846, 0.6268], ["Si", 0.6989, 0.6334, 0.8252], ["O", 0.581, 0.4835, 0.8133], ["O", 0.6716, 0.7961, 0.878], ["O", 0.0766, 0.1699, 0.9251], ["Si", 0.6089, 0.823, 0.8489], ["O", 0.5894, 0.2584, 0.9642], ["O", 0.4974, 0.523, 0.8847], ["Si", 0.8769, 0.3865, 0.6396], ["O", 0.3374, 0.4456, 0.8357], ["O", 0.4091, 0.1006, 0.713], ["O", 0.7201, 0.6575, 0.9151], ["O", 0.84, 0.7078, 0.8069], ["O", 0.496, 0.8585, 0.9171], ["O", 0.4748, 0.116, 0.7686], ["O", 0.2444, 0.6272, 0.7132], ["Si", 0.1167, 0.6566, 0.8124], ["Si", 0.5409, 0.0077, 0.6544], ["O", 0.1008, 0.5821, 0.9606], ["O", 0.5279, 0.9331, 0.7915], ["Si", 0.3968, 0.1427, 0.6813], ["Si", 0.5937, 0.2459, 0.9304], ["Si", 0.2666, 0.7481, 0.6464], ["O", 0.1658, 0.305, 0.6275], ["O", 0.9943, 0.8234, 0.65], ["Si", 0.2908, 0.5177, 0.7008], ["O", 0.7574, 0.311, 0.9222], ["O", 0.5583, 0.3543, 0.9147], ["Si", 0.9438, 0.0584, 0.9466], ["O", 0.2362, 0.6352, 0.7974], ["O", 0.8352, 0.7158, 0.9633], ["Zr", 0.3881, 0.7667, 0.7724], ["O", 0.2431, 0.0259, 0.6688], ["O", 0.36, 0.926, 0.8774], ["O", 0.8241, 0.6845, 0.7152], ["O", 0.1003, 0.7774, 0.7158], ["Si", 0.4534, 0.0345, 0.7392], ["O", 0.9761, 0.5137, 0.7084], ["O", 0.3299, 0.2377, 0.812], ["O", 0.1163, 0.4979, 0.8545], ["Si", 0.1513, 0.9403, 0.6428], ["Si", 0.4388, 0.52, 0.7504], ["Zr", 0.298, 0.5492, 0.8689], ["Si", 0.8297, 0.7799, 0.6492], ["Si", 0.72, 0.0852, 0.7069], ["O", 0.4025, 0.8621, 0.663], ["Si", 0.9235, 0.0078, 0.6901], ["O", 0.1703, 0.4088, 0.6796], ["O", 0.4414, 0.7415, 0.8537], ["O", 0.5745, 0.5147, 0.7394], ["Zr", 0.2088, 0.1805, 0.8459], ["O", 0.8994, 0.2567, 0.836], ["O", 0.4794, 0.0858, 0.9212], ["Si", 0.8232, 0.3963, 0.6993], ["O", 0.5695, 0.9731, 0.9662], ["O", 0.5779, 0.9978, 0.6221], ["O", 0.9994, 0.0894, 0.8356], ["O", 0.9939, 0.5777, 0.9137], ["Si", 0.1204, 0.6545, 0.7026], ["O", 0.6355, 0.7378, 0.8239], ["O", 0.4248, 0.2987, 0.6777], ["O", 0.8498, 0.9225, 0.9276], ["Si", 0.6623, 0.6491, 0.8837], ["O", 0.7273, 0.624, 0.6589], ["O", 0.0732, 0.7282, 0.7874], ["Zr", 0.5225, 0.495, 0.6641]]}, "structure_after_r2scan": {"lattice_angstrom": [[9.567, 5.524, 0.0], [-9.567, 5.524, 0.0], [0.0, 0.0, 47.732]], "sites_fractional": [["Ga", 0.9974, 0.508, 0.5867], ["Ga", 0.1686, 0.8317, 0.5865], ["Ga", 0.0091, 0.0041, 0.5884], ["Ga", 0.162, 0.3333, 0.5901], ["Ga", 0.3301, 0.6633, 0.5883], ["Ga", 0.3164, 0.1561, 0.5868], ["Ga", 0.4922, 0.4935, 0.5885], ["Ga", 0.6756, 0.8311, 0.588], ["Ga", 0.5049, 0.9965, 0.5876], ["Ga", 0.6687, 0.328, 0.5863], ["Ga", 0.8259, 0.6755, 0.5862], ["Ga", 0.8223, 0.1784, 0.588], ["N", 0.1669, 0.6681, 0.5733], ["N", 0.3357, 0.9987, 0.5752], ["N", 0.1638, 0.173, 0.5727], ["N", 0.3273, 0.4966, 0.5751], ["N", 0.5028, 0.8274, 0.5754], ["N", 0.4943, 0.3237, 0.5767], ["N", 0.6555, 0.6595, 0.5727], ["N", 0.8376, 0.0098, 0.5778], ["N", 0.6582, 0.1603, 0.571], ["N", 0.8268, 0.5064, 0.5742], ["N", 0.0013, 0.8338, 0.5744], ["N", 0.9964, 0.3369, 0.5756], ["Ga", 0.1671, 0.6668, 0.5329], ["Ga", 0.3348, 0.0004, 0.5335], ["Ga", 0.1664, 0.1684, 0.5327], ["Ga", 0.3321, 0.4993, 0.5341], ["Ga", 0.5003, 0.832, 0.534], ["Ga", 0.4994, 0.3322, 0.5341], ["Ga", 0.6646, 0.6653, 0.5326], ["Ga", 0.8342, 0.0021, 0.5344], ["Ga", 0.6658, 0.1656, 0.5317], ["Ga", 0.8325, 0.5012, 0.5332], ["Ga", 0.0004, 0.8334, 0.5331], ["Ga", 0.0004, 0.3335, 0.5341], ["N", 0.0, 0.5, 0.52], ["N", 0.1667, 0.8333, 0.52], ["N", 0.0, 0.0, 0.52], ["N", 0.1667, 0.3333, 0.52], ["N", 0.3333, 0.6667, 0.52], ["N", 0.3333, 0.1667, 0.52], ["N", 0.5, 0.5, 0.52], ["N", 0.6667, 0.8333, 0.52], ["N", 0.5, 0.0, 0.52], ["N", 0.6667, 0.3333, 0.52], ["N", 0.8333, 0.6667, 0.52], ["N", 0.8333, 0.1667, 0.52], ["Ga", 0.0, 0.5, 0.479], ["Ga", 0.1667, 0.8333, 0.479], ["Ga", 0.0, 0.0, 0.479], ["Ga", 0.1667, 0.3333, 0.479], ["Ga", 0.3333, 0.6667, 0.479], ["Ga", 0.3333, 0.1667, 0.479], ["Ga", 0.5, 0.5, 0.479], ["Ga", 0.6667, 0.8333, 0.479], ["Ga", 0.5, 0.0, 0.479], ["Ga", 0.6667, 0.3333, 0.479], ["Ga", 0.8333, 0.6667, 0.479], ["Ga", 0.8333, 0.1667, 0.479], ["N", 0.1667, 0.6667, 0.4656], ["N", 0.3333, 1.0, 0.4656], ["N", 0.1667, 0.1667, 0.4656], ["N", 0.3333, 0.5, 0.4656], ["N", 0.5, 0.8333, 0.4656], ["N", 0.5, 0.3333, 0.4656], ["N", 0.6667, 0.6667, 0.4656], ["N", 0.8333, 1.0, 0.4656], ["N", 0.6667, 0.1667, 0.4656], ["N", 0.8333, 0.5, 0.4656], ["N", 0.0, 0.8333, 0.4656], ["N", 1.0, 0.3333, 0.4656], ["Ga", 0.1667, 0.6667, 0.4246], ["Ga", 0.3333, 1.0, 0.4246], ["Ga", 0.1667, 0.1667, 0.4246], ["Ga", 0.3333, 0.5, 0.4246], ["Ga", 0.5, 0.8333, 0.4246], ["Ga", 0.5, 0.3333, 0.4246], ["Ga", 0.6667, 0.6667, 0.4246], ["Ga", 0.8333, 1.0, 0.4246], ["Ga", 0.6667, 0.1667, 0.4246], ["Ga", 0.8333, 0.5, 0.4246], ["Ga", 0.0, 0.8333, 0.4246], ["Ga", 1.0, 0.3333, 0.4246], ["N", 0.0, 0.5, 0.4112], ["N", 0.1667, 0.8333, 0.4112], ["N", 0.0, 0.0, 0.4112], ["N", 0.1667, 0.3333, 0.4112], ["N", 0.3333, 0.6667, 0.4112], ["N", 0.3333, 0.1667, 0.4112], ["N", 0.5, 0.5, 0.4112], ["N", 0.6667, 0.8333, 0.4112], ["N", 0.5, 0.0, 0.4112], ["N", 0.6667, 0.3333, 0.4112], ["N", 0.8333, 0.6667, 0.4112], ["N", 0.8333, 0.1667, 0.4112], ["Ga", 0.0, 0.5, 0.3702], ["Ga", 0.1667, 0.8333, 0.3702], ["Ga", 0.0, 0.0, 0.3702], ["Ga", 0.1667, 0.3333, 0.3702], ["Ga", 0.3333, 0.6667, 0.3702], ["Ga", 0.3333, 0.1667, 0.3702], ["Ga", 0.5, 0.5, 0.3702], ["Ga", 0.6667, 0.8333, 0.3702], ["Ga", 0.5, 0.0, 0.3702], ["Ga", 0.6667, 0.3333, 0.3702], ["Ga", 0.8333, 0.6667, 0.3702], ["Ga", 0.8333, 0.1667, 0.3702], ["N", 0.1667, 0.6667, 0.3568], ["N", 0.3333, 1.0, 0.3568], ["N", 0.1667, 0.1667, 0.3568], ["N", 0.3333, 0.5, 0.3568], ["N", 0.5, 0.8333, 0.3568], ["N", 0.5, 0.3333, 0.3568], ["N", 0.6667, 0.6667, 0.3568], ["N", 0.8333, 1.0, 0.3568], ["N", 0.6667, 0.1667, 0.3568], ["N", 0.8333, 0.5, 0.3568], ["N", 0.0, 0.8333, 0.3568], ["N", 1.0, 0.3333, 0.3568], ["H", 0.3333, 1.0, 0.3354], ["H", 0.1667, 0.1667, 0.3354], ["H", 0.3333, 0.5, 0.3354], ["H", 0.5, 0.8333, 0.3354], ["H", 0.6667, 0.6667, 0.3354], ["H", 0.6667, 0.1667, 0.3354], ["H", 0.8333, 0.5, 0.3354], ["H", 0.0, 0.8333, 0.3354], ["H", 1.0, 0.3333, 0.3354], ["Ga", 0.0145, 0.51, 0.9943], ["Ga", 0.1704, 0.8329, 0.0045], ["Ga", 0.0042, 0.0009, 0.0035], ["Ga", 0.1651, 0.3322, 0.0022], ["Ga", 0.3369, 0.6698, 0.9996], ["Ga", 0.3319, 0.1717, 0.9967], ["Ga", 0.4984, 0.499, 0.0069], ["Ga", 0.6634, 0.8312, 0.0004], ["Ga", 0.51, 0.0021, 0.9997], ["Ga", 0.6644, 0.3275, 0.9977], ["Ga", 0.8347, 0.6692, 0.9989], ["Ga", 0.8369, 0.1625, 0.9976], ["N", 0.1718, 0.6686, 0.0142], ["N", 0.3386, 0.0051, 0.0106], ["N", 0.1704, 0.1688, 0.0155], ["N", 0.3336, 0.5027, 0.0144], ["N", 0.5017, 0.832, 0.0153], ["N", 0.4999, 0.3325, 0.0134], ["N", 0.6671, 0.6663, 0.0138], ["N", 0.8312, 0.9944, 0.0138], ["N", 0.6747, 0.1688, 0.0131], ["N", 0.8367, 0.5001, 0.0092], ["N", 0.0031, 0.8307, 0.0142], ["N", 0.9983, 0.3374, 0.0119], ["Ga", 0.1668, 0.6652, 0.0547], ["Ga", 0.3355, 0.0023, 0.0537], ["Ga", 0.1681, 0.1677, 0.0551], ["Ga", 0.3321, 0.5008, 0.0552], ["Ga", 0.5002, 0.8329, 0.0549], ["Ga", 0.5, 0.3313, 0.0545], ["Ga", 0.6681, 0.6685, 0.0551], ["Ga", 0.8321, 0.9999, 0.0544], ["Ga", 0.6688, 0.1671, 0.0536], ["Ga", 0.8345, 0.4992, 0.0522], ["Ga", 0.9997, 0.8327, 0.0551], ["Ga", 0.9983, 0.3341, 0.0531], ["N", 0.0, 0.5, 0.0678], ["N", 0.1667, 0.8333, 0.0678], ["N", 0.0, 0.0, 0.0678], ["N", 0.1667, 0.3333, 0.0678], ["N", 0.3333, 0.6667, 0.0678], ["N", 0.3333, 0.1667, 0.0678], ["N", 0.5, 0.5, 0.0678], ["N", 0.6667, 0.8333, 0.0678], ["N", 0.5, 0.0, 0.0678], ["N", 0.6667, 0.3333, 0.0678], ["N", 0.8333, 0.6667, 0.0678], ["N", 0.8333, 0.1667, 0.0678], ["Ga", 0.0, 0.5, 0.1088], ["Ga", 0.1667, 0.8333, 0.1088], ["Ga", 0.0, 0.0, 0.1088], ["Ga", 0.1667, 0.3333, 0.1088], ["Ga", 0.3333, 0.6667, 0.1088], ["Ga", 0.3333, 0.1667, 0.1088], ["Ga", 0.5, 0.5, 0.1088], ["Ga", 0.6667, 0.8333, 0.1088], ["Ga", 0.5, 0.0, 0.1088], ["Ga", 0.6667, 0.3333, 0.1088], ["Ga", 0.8333, 0.6667, 0.1088], ["Ga", 0.8333, 0.1667, 0.1088], ["N", 0.1667, 0.6667, 0.1222], ["N", 0.3333, 1.0, 0.1222], ["N", 0.1667, 0.1667, 0.1222], ["N", 0.3333, 0.5, 0.1222], ["N", 0.5, 0.8333, 0.1222], ["N", 0.5, 0.3333, 0.1222], ["N", 0.6667, 0.6667, 0.1222], ["N", 0.8333, 1.0, 0.1222], ["N", 0.6667, 0.1667, 0.1222], ["N", 0.8333, 0.5, 0.1222], ["N", 0.0, 0.8333, 0.1222], ["N", 1.0, 0.3333, 0.1222], ["Ga", 0.1667, 0.6667, 0.1632], ["Ga", 0.3333, 1.0, 0.1632], ["Ga", 0.1667, 0.1667, 0.1632], ["Ga", 0.3333, 0.5, 0.1632], ["Ga", 0.5, 0.8333, 0.1632], ["Ga", 0.5, 0.3333, 0.1632], ["Ga", 0.6667, 0.6667, 0.1632], ["Ga", 0.8333, 1.0, 0.1632], ["Ga", 0.6667, 0.1667, 0.1632], ["Ga", 0.8333, 0.5, 0.1632], ["Ga", 0.0, 0.8333, 0.1632], ["Ga", 1.0, 0.3333, 0.1632], ["N", 0.0, 0.5, 0.1766], ["N", 0.1667, 0.8333, 0.1766], ["N", 0.0, 0.0, 0.1766], ["N", 0.1667, 0.3333, 0.1766], ["N", 0.3333, 0.6667, 0.1766], ["N", 0.3333, 0.1667, 0.1766], ["N", 0.5, 0.5, 0.1766], ["N", 0.6667, 0.8333, 0.1766], ["N", 0.5, 0.0, 0.1766], ["N", 0.6667, 0.3333, 0.1766], ["N", 0.8333, 0.6667, 0.1766], ["N", 0.8333, 0.1667, 0.1766], ["Ga", 0.0, 0.5, 0.2176], ["Ga", 0.1667, 0.8333, 0.2176], ["Ga", 0.0, 0.0, 0.2176], ["Ga", 0.1667, 0.3333, 0.2176], ["Ga", 0.3333, 0.6667, 0.2176], ["Ga", 0.3333, 0.1667, 0.2176], ["Ga", 0.5, 0.5, 0.2176], ["Ga", 0.6667, 0.8333, 0.2176], ["Ga", 0.5, 0.0, 0.2176], ["Ga", 0.6667, 0.3333, 0.2176], ["Ga", 0.8333, 0.6667, 0.2176], ["Ga", 0.8333, 0.1667, 0.2176], ["N", 0.1667, 0.6667, 0.2311], ["N", 0.3333, 1.0, 0.2311], ["N", 0.1667, 0.1667, 0.2311], ["N", 0.3333, 0.5, 0.2311], ["N", 0.5, 0.8333, 0.2311], ["N", 0.5, 0.3333, 0.2311], ["N", 0.6667, 0.6667, 0.2311], ["N", 0.8333, 1.0, 0.2311], ["N", 0.6667, 0.1667, 0.2311], ["N", 0.8333, 0.5, 0.2311], ["N", 0.0, 0.8333, 0.2311], ["N", 1.0, 0.3333, 0.2311], ["H", 0.3333, 1.0, 0.2524], ["H", 0.1667, 0.1667, 0.2524], ["H", 0.3333, 0.5, 0.2524], ["H", 0.5, 0.8333, 0.2524], ["H", 0.6667, 0.6667, 0.2524], ["H", 0.6667, 0.1667, 0.2524], ["H", 0.8333, 0.5, 0.2524], ["H", 0.0, 0.8333, 0.2524], ["H", 1.0, 0.3333, 0.2524], ["Si", 0.4292, 0.3619, 0.8978], ["Si", 0.404, 0.4012, 0.8105], ["O", 0.6258, 0.2107, 0.8169], ["O", 0.807, 0.5685, 0.7624], ["O", 0.0254, 0.0138, 0.9665], ["O", 0.658, 0.0289, 0.676], ["O", 0.7293, 0.6194, 0.8582], ["O", 0.8002, 0.415, 0.6662], ["O", 0.8887, 0.1195, 0.8825], ["O", 0.2338, 0.5948, 0.9071], ["Si", 0.9387, 0.4107, 0.8448], ["Si", 0.8879, 0.4134, 0.9048], ["O", 0.9495, 0.5137, 0.8196], ["Si", 0.2279, 0.2703, 0.9447], ["O", 0.8262, 0.0356, 0.7134], ["O", 0.3422, 0.8718, 0.7475], ["Si", 0.5086, 0.8289, 0.9489], ["O", 0.3754, 0.6972, 0.9627], ["O", 0.4843, 0.4798, 0.6259], ["O", 0.988, 0.3471, 0.9118], ["O", 0.3081, 0.4457, 0.727], ["Si", 0.5064, 0.0784, 0.802], ["O", 0.8631, 0.1302, 0.9609], ["O", 0.172, 0.9912, 0.8542], ["O", 0.9608, 0.8389, 0.7573], ["O", 0.5018, 0.1328, 0.6618], ["O", 0.7006, 0.4163, 0.7155], ["Si", 0.0799, 0.2904, 0.6568], ["O", 0.157, 0.7562, 0.8408], ["O", 0.6347, 0.7847, 0.9579], ["O", 0.1781, 0.3504, 0.965], ["Si", 0.724, 0.5511, 0.7336], ["O", 0.428, 0.5907, 0.6816], ["O", 0.0296, 0.1422, 0.6721], ["O", 0.7011, 0.9871, 0.8436], ["O", 0.938, 0.2909, 0.648], ["O", 0.3637, 0.9895, 0.8214], ["Si", 0.3826, 0.923, 0.9097], ["O", 0.9823, 0.5307, 0.624], ["O", 0.1591, 0.3085, 0.8769], ["O", 0.237, 0.8162, 0.9273], ["O", 0.3271, 0.3715, 0.9213], ["Si", 0.0265, 0.2429, 0.8966], ["O", 0.7991, 0.7971, 0.6161], ["O", 0.8477, 0.4058, 0.8721], ["O", 0.1348, 0.6751, 0.6688], ["O", 0.1537, 0.0381, 0.617], ["Si", 0.8646, 0.1064, 0.8478], ["O", 0.3783, 0.4304, 0.7782], ["O", 0.4699, 0.6789, 0.7559], ["Si", 0.9769, 0.8176, 0.7245], ["O", 0.2999, 0.1932, 0.9602], ["O", 0.8124, 0.8951, 0.6682], ["O", 0.2954, 0.6593, 0.6256], ["Si", 0.2648, 0.9194, 0.8484], ["O", 0.3585, 0.2434, 0.8755], ["O", 0.808, 0.2538, 0.706], ["O", 0.7574, 0.2889, 0.6163], ["O", 0.0092, 0.9553, 0.7071], ["Si", 0.1436, 0.6394, 0.9272], ["Si", 0.7596, 0.7654, 0.94], ["Si", 0.9132, 0.711, 0.7799], ["O", 0.5934, 0.0421, 0.7298], ["O", 0.2105, 0.8468, 0.6271], ["Si", 0.6896, 0.6335, 0.8255], ["O", 0.5739, 0.4829, 0.814], ["O", 0.657, 0.7936, 0.8787], ["O", 0.0707, 0.1706, 0.9249], ["Si", 0.5975, 0.8225, 0.8494], ["O", 0.5817, 0.2553, 0.9645], ["O", 0.4874, 0.5211, 0.8844], ["Si", 0.8734, 0.3886, 0.6399], ["O", 0.3295, 0.4472, 0.8344], ["O", 0.3976, 0.0953, 0.7148], ["O", 0.7079, 0.6538, 0.9153], ["O", 0.8291, 0.7123, 0.8069], ["O", 0.488, 0.8587, 0.9168], ["O", 0.472, 0.1204, 0.77], ["O", 0.2427, 0.6332, 0.7122], ["Si", 0.1008, 0.6549, 0.8137], ["Si", 0.5343, 0.0071, 0.6557], ["O", 0.0958, 0.5881, 0.9607], ["O", 0.5313, 0.9451, 0.7937], ["Si", 0.39, 0.1407, 0.6833], ["Si", 0.5848, 0.2444, 0.9305], ["Si", 0.26, 0.7481, 0.6468], ["O", 0.1607, 0.3042, 0.6277], ["O", 0.9899, 0.8232, 0.6506], ["Si", 0.2859, 0.5212, 0.7004], ["O", 0.7488, 0.3109, 0.9227], ["O", 0.5485, 0.3539, 0.9155], ["Si", 0.9391, 0.0566, 0.9461], ["O", 0.2266, 0.64, 0.8], ["O", 0.8288, 0.7157, 0.9631], ["Zr", 0.388, 0.7741, 0.7768], ["O", 0.2388, 0.0258, 0.6693], ["O", 0.3505, 0.9263, 0.8771], ["O", 0.8247, 0.689, 0.7146], ["O", 0.0997, 0.7826, 0.7162], ["Si", 0.449, 0.035, 0.7413], ["O", 0.9723, 0.5167, 0.7095], ["O", 0.3239, 0.2334, 0.8135], ["O", 0.1024, 0.4922, 0.8543], ["Si", 0.1467, 0.9406, 0.6434], ["Si", 0.4324, 0.5209, 0.7505], ["Zr", 0.2866, 0.5472, 0.8677], ["Si", 0.8257, 0.7807, 0.65], ["Si", 0.7149, 0.087, 0.7075], ["O", 0.3949, 0.8611, 0.6638], ["Si", 0.9192, 0.0104, 0.6908], ["O", 0.1644, 0.4121, 0.6793], ["O", 0.4299, 0.7428, 0.8537], ["O", 0.5697, 0.5282, 0.736], ["Zr", 0.1987, 0.1772, 0.8464], ["O", 0.8877, 0.2534, 0.8357], ["O", 0.4706, 0.0847, 0.9214], ["Si", 0.8201, 0.4001, 0.6997], ["O", 0.5622, 0.9727, 0.9659], ["O", 0.57, 0.0004, 0.6231], ["O", 0.9904, 0.089, 0.8358], ["O", 0.9839, 0.5762, 0.9141], ["Si", 0.1157, 0.6574, 0.7029], ["O", 0.6231, 0.7354, 0.8248], ["O", 0.4168, 0.2968, 0.6796], ["O", 0.8463, 0.9209, 0.927], ["Si", 0.6515, 0.6483, 0.8837], ["O", 0.7223, 0.6246, 0.6594], ["O", 0.0597, 0.7265, 0.7884], ["Zr", 0.5182, 0.4923, 0.6654]]}, "definitions": "The barrier for holes is the channel's valence edge less the insulator's, and that for electrons is the insulator's conduction edge less the channel's. By our own rule, the glass's valence edge passes over one filled level for every 20 anions, which in oxides usually puts it 0.2 to 0.7 eV under the highest, and with nitrogen can put it further. Its conduction edge passes over up to as many empty levels that are spread over fewer than ten atoms.", "run_times": ["r²SCAN and HSE06 on the channel's crystal (4 atoms): 11 s on 16 vCPUs (Intel Xeon).", "melt, quench and vibrations of the glass with PET-MAD, 6 runs (114 atoms): 2,374 to 2,482 s each on 4 vCPUs (AMD EPYC).", "r²SCAN relaxation of the glass in the DFT code, 6 runs (114 atoms): 124 to 277 s each on 16 vCPUs (AMD EPYC, Intel Xeon).", "levels of the glass in the DFT code, once with HSE06 and twice with dielectric-dependent PBE0, 6 runs (114 atoms): 188 to 464 s each on 16 vCPUs (AMD EPYC, Intel Xeon).", "melt and quench of the insulator on the channel with PET-MAD, 10 runs (297 atoms): 1,053 to 2,272 s each on 16 vCPUs (AMD EPYC, Intel Xeon).", "r²SCAN relaxation of the stack in the DFT code, 10 runs (387 atoms): 348 to 521 s each on 16 vCPUs (AMD EPYC)."]}